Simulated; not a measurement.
{"formula": "Ba8Rh2O", "space_group": "C2/m", "property": "Bader charges", "method": {"name": "r²SCAN+rVV10, with Bader's analysis of the density", "program": "our DFT code", "known_error": "In our tests on over 100 crystals, our DFT code's and VASP's mean charges of an element differed by 0.01 e in the median, and by about 0.3 e at most, in perchlorates, where our DFT code's match a calculation with all the electrons."}, "notes": ["Sites are numbered by element in the order of the structure's list, and are given only where an element's atoms differ by 0.05 e or more.", "A Bader charge is not an oxidation state: in a salt it's usually smaller, and in an alloy it also counts how the atoms share the space.", "Our own script averages the atoms' charges, and gives any maximum of the density on a bond between two like atoms of a non-metal or metalloid to those atoms.", "Electrons between the atoms, as in an electride, count as an atom's unless the density has a maximum there."], "caution": "The crystal's structure or ground state is in some doubt; see the notes after the results.", "values": {"mean_charges_e": {"Ba": 0.64, "Rh": -1.83, "O": -1.48}, "charges_of_unlike_sites_e": {"Ba1": 0.85, "Ba2": 0.62, "Ba3": 0.55}, "mean_basin_volumes_Å3": {"Ba": 47.3, "Rh": 40.1, "O": 18.1}}, "structure": {"cell": {"a": 14.713, "b": 8.833, "c": 7.702, "beta": 107.72}, "sites": [["Ba", "4i", 0.1301, 0, 0.7818], ["Ba", "4i", 0.3679, 0, 0.2437], ["Ba", "8j", 0.1118, 0.2245, 0.2101], ["Rh", "4e", 0.25, 0.25, 0], ["O", "2a", 0, 0, 0]], "relaxed_in": "r²SCAN+rVV10", "starting_structure": "a calculated one from the Alexandria database"}, "ground_state": {"method": "r²SCAN+rVV10", "program": "our DFT code", "energy_above_hull_meV_per_atom": 48, "magnetic_order": "none", "kind_of_order_is_decided_in_this_method": false}, "notes_on_the_results": {"notes": ["The remaining notes are on the crystal's structure and ground state.", "The crystal's relaxation began in space group C2 with 11 atoms in the primitive cell, and ended within 0.03 Å of the higher symmetry of space group C2/m.", "Another structure of this formula, one from Alexandria in space group C2/m too but with its atoms arranged differently, lies 6 meV per atom below the crystal.", "A rougher run with a net moment of 1 μB held in the primitive cell lay 5.5 meV per atom lower, so a state with moments probably lies lower."]}, "run_times": {"this_property": ["Our DFT code, r²SCAN+rVV10 single point with Bader charges (11 atoms, 196 k-points): 38 s on 16 vCPUs (AMD EPYC)."]}}